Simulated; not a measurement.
{"molecule": "NbPhCl4", "what": "How tetrachloro(phenyl)niobium ionises, takes up an electron and breaks into ions, in the gas", "formula": "C6H5Cl4Nb", "ligands": {"Ph": "phenyl"}, "about": "Each species is calculated as one molecule in vacuum, in its lowest form found. Molecules are chosen to fill series, and some have never been made.", "series": ["The ions of NbCl4X, in the gas", "Ions by the loss of X from NbCl4X, in the gas", "Ions by the loss of Cl from NbCl4X, in the gas"], "method": {"program": "PySCF 2.15.1, with density fitting. Our own code converges most of its orbitals, by direct minimisation, moves the atoms, and does some of its sums in a faster order.", "structures": "Relaxed in ωB97X-D3(BJ) and def2-TZVP (def2-SVP on C and H past 12 atoms), with core potentials beyond Kr, and with diffuse s and p functions for an anion. Differences of its forces gave the harmonic vibrations. Hirshfeld's charges and spins rest on spherical, spin-restricted Hartree–Fock atoms in their ground configurations, with fractional fillings.", "search": "A neutral's shapes, conformers and spins were searched with the learned potential OrbMol-v2, and then with DFT. Each ion was relaxed in its likely spins, first in def2-SVP, from the neutral's structure, from forms that the potential proposed and, with up to 8 atoms, from stretched and bent ones. It's the lowest form that any start reached, even if its bonds changed. Other isomers weren't searched for, and may lie lower.", "energies": "Differences of single points on those structures, with all electrons and scalar relativity (X2C), in x2c-TZVPPall with diffuse s, p and d functions (on H, x2c-TZVPall with a diffuse s). Each electronic state is the lowest found in ωB97X-D3(BJ), and the other methods start from it. Open shells are unrestricted, and so is a singlet where that was found to lower it. The main method is ωB97M-V, whose VV10 term is added after convergence, and B2GP-PLYP is a double hybrid. Each species has the spin that is lowest in ωB97M-V, unless all three other functionals put another lower. PBE0, and r²SCAN more so, tend to spread a hole or an extra electron too widely, which makes such ions too stable. An anion counts only if it holds its electron, in ωB97M-V and at its own structure, since the energy of one that doesn't depends on the basis.", "shared_terms": "Every method's value includes the same spin–orbit shift, from two-component X2C with Boettger's screening, in a split-valence basis, with 30% exact and 70% non-collinear Slater exchange, whose spin part is scaled where a transition metal's spin would otherwise change. In tests that scaling itself lowered a state by up to 0.14 eV (2% of an ionisation energy), and which states had it isn't recorded. The shift can also miss much of a degenerate level's lowering, which matters most in small radicals of heavy metals. Adiabatic values and thresholds are for 0 K, with the same unscaled zero-point energies. Vertical ones have none. An affinity is positive where the anion lies below the neutral.", "neutrals_whose_search_was_refined_in_PBE0-D3(BJ)_in_dft": ["NbPhCl4", "NbCl4", "Ph"]}, "checks_against_measurements": ["On 24 measured vertical ionisation energies of transition metals' compounds (d⁰ and d¹⁰ halides and oxides, metallocenes and two carbonyls), ωB97M-V is off by a mean of 0.22 eV (2.3%), which passes the limit of 5% that was set beforehand, as do its trends. It had no case like this one, so this counts as unchecked.", "On 23 measured adiabatic ionisation energies of transition metals' compounds (small oxides, carbonyls, Cp compounds and three monofluorides), ωB97M-V is off by a mean of 0.22 eV (2.9%), which passes the limit of 5% that was set beforehand, as do its trends. It had no case like this one, so this counts as unchecked.", "On 36 measured adiabatic electron affinities of transition metals' compounds (mostly oxides and carbonyls, with only two halides), ωB97M-V is off by a mean of 0.20 eV (9.8%), which passes the limit of 12% that was set beforehand, as do its trends. It had no case like this one, so this counts as unchecked.", "On 14 measured vertical detachment energies (two thirds of them of metal halides' closed-shell anions), ωB97M-V is off by a mean of 0.13 eV (2.7%), but that is too few to judge. It gave no value for 1 more. Its mean signed error is -2.0%, and its largest is 0.22 eV. Its differences between related molecules are 17% off, and 5 of the 5 that are clearly not zero have the right sign. The other methods' mean errors are PBE0-D3(BJ) 11.1% on 14, r²SCAN-D4 15.0% on 14, B2GP-PLYP-D3(BJ) 5.4% on 14, CCSD(T) 1.2% on 14.", "On 16 measured thresholds of dissociative ionisation (of halomethanes, three hydrides and three carbonyls), ωB97M-V is off by a mean of 0.25 eV (2.1%), which passes the limit of 3% that was set beforehand, as do its trends. It had no case like this one, so this counts as unchecked.", "Vertical affinities and the other thresholds have no check of their own."], "check_of_the_search": "120 of these molecules, of up to 25 atoms, were drawn at random and calculated again from other starts, with twice the search. Of 63 main-group ones, 59 kept their ionisation energies and adiabatic affinity within 0.05 eV (about 0.5% of an ionisation energy), and in 1 a value changed by over 0.2 eV or only one search found the ion. Of 57 with a transition metal, 54 kept their ionisation energies and adiabatic affinity within 0.05 eV (about 0.5% of an ionisation energy), and in none a value changed by over 0.2 eV or only one search found the ion.", "check_in_a_second_code": "Psi4 1.11 repeated ωB97M-V's single points for 56 small molecules drawn at random, from its own first guess and with no search for the electronic state. Of 99 adiabatic ionisation energies and affinities, 88 agree within 0.02 eV (about 0.2% of an ionisation energy, or 1% of an affinity), and 9 differ by over 0.1 eV. In 8 of those Psi4's total energies are the higher, as they would be if it stopped in a higher state. The median difference is 0.3 meV. ", "doubts": ["Some of these results are doubtful; see the notes after them."], "ionisation": {"vertical_ionisation_energy": {"eV": {"ωB97M-V": 9.21, "PBE0-D3(BJ)": 9.1, "r²SCAN-D4": 8.99, "B2GP-PLYP-D3(BJ)": 9.23}, "agreement": "They agree on its sign, and span 0.24 eV (3% of ωB97M-V's).", "of_which_eV": {"spin–orbit": 0.0}}, "adiabatic_ionisation_energy": {"eV": {"ωB97M-V": 8.68, "PBE0-D3(BJ)": 8.54, "r²SCAN-D4": 8.45, "B2GP-PLYP-D3(BJ)": 8.73}, "agreement": "They agree on its sign, and span 0.28 eV (3% of ωB97M-V's).", "of_which_eV": {"zero-point": -0.03, "spin–orbit": 0.0}}, "the_ion's_relaxation_from_the_neutral's_structure_in_ωB97M-V_eV": -0.51, "the_orbital_that_is_emptied_in_ωB97M-V": {"percent_on": {"C 2p": 87, "Cl 3p": 11}, "rms_radius_Å": 2.1, "without_that_electron_it_is_a": "doublet"}}, "attachment": {"vertical_electron_affinity": {"eV": {"ωB97M-V": 2.64, "PBE0-D3(BJ)": 2.47, "r²SCAN-D4": 2.28, "B2GP-PLYP-D3(BJ)": 2.35}, "agreement": "They agree on its sign, and span 0.36 eV (14% of ωB97M-V's).", "of_which_eV": {"spin–orbit": 0.01}}, "adiabatic_electron_affinity": {"eV": {"ωB97M-V": 3.05, "PBE0-D3(BJ)": 2.81, "r²SCAN-D4": 2.66, "B2GP-PLYP-D3(BJ)": 2.73}, "agreement": "They agree on its sign, and span 0.39 eV (13% of ωB97M-V's).", "of_which_eV": {"zero-point": 0.04, "spin–orbit": 0.01}}, "anion's_vertical_detachment_energy": {"eV": {"ωB97M-V": 3.27, "PBE0-D3(BJ)": 3.04, "r²SCAN-D4": 2.8, "B2GP-PLYP-D3(BJ)": 2.9}, "agreement": "They agree on its sign, and span 0.47 eV (14% of ωB97M-V's).", "of_which_eV": {"spin–orbit": 0.01}}, "the_ion's_relaxation_from_the_neutral's_structure_in_ωB97M-V_eV": -0.38, "the_extra_electron's_orbital_in_the_relaxed_anion_in_ωB97M-V": {"percent_on": {"Nb 4d": 71, "Cl 3p": 18, "C 2p": 6, "beyond the free atoms' filled and partly filled shells": 5}, "rms_radius_Å": 1.7, "without_that_electron_it_is_a": "singlet"}}, "breaking": {"a_threshold_is": "The least energy that an electron has to bring, for two parts at rest in their lowest forms. An ion can appear later than that, since no barrier or rate of breaking is calculated, and attachment happens only at the molecule's resonances, which aren't calculated either. A negative threshold means that the step gives out energy. To break a bond into neutrals or an ion pair, an electron usually has to excite the molecule first, which can take several eV more than the energy given. Only the breaks that are listed were calculated, and another, such as one within a ligand or the loss of H2 or HX, may need less.", "breaks": [{"parts": [{"species": "NbCl4", "name": "niobium tetrachloride", "spins": {"NbCl4": "doublet", "NbCl4⁺": "singlet", "NbCl4⁻": "triplet"}, "in_ωB97M-V_eV": {"adiabatic ionisation energy": 7.92, "adiabatic electron affinity": 2.69}}, {"species": "Ph", "name": "phenyl radical", "spins": {"Ph": "doublet", "Ph⁺": "singlet", "Ph⁻": "singlet"}, "in_ωB97M-V_eV": {"adiabatic ionisation energy": 8.08, "adiabatic electron affinity": 1.12}}], "thresholds": [{"bond dissociation energy at 0 K": "NbPhCl4 → NbCl4 + Ph", "eV": {"ωB97M-V": 2.0, "PBE0-D3(BJ)": 2.07, "r²SCAN-D4": 2.09, "B2GP-PLYP-D3(BJ)": 2.37}, "agreement": "They agree on its sign, and span 0.37 eV (19% of ωB97M-V's).", "of_which_eV": {"zero-point": -0.09, "spin–orbit": 0.0}}, {"dissociative ionisation": "e⁻ + NbPhCl4 → NbCl4⁺ + Ph + 2 e⁻", "eV": {"ωB97M-V": 9.92, "PBE0-D3(BJ)": 9.85, "r²SCAN-D4": 9.68, "B2GP-PLYP-D3(BJ)": 9.99}, "agreement": "They agree on its sign, and span 0.31 eV (3% of ωB97M-V's).", "of_which_eV": {"zero-point": -0.06, "spin–orbit": 0.0}, "dissociation_energy_of_NbPhCl4⁺_into_these_in_ωB97M-V_eV": 1.24}, {"dissociative ionisation": "e⁻ + NbPhCl4 → NbCl4 + Ph⁺ + 2 e⁻", "eV": {"ωB97M-V": 10.08, "PBE0-D3(BJ)": 10.32, "r²SCAN-D4": 10.33, "B2GP-PLYP-D3(BJ)": 10.53}, "agreement": "They agree on its sign, and span 0.45 eV (4% of ωB97M-V's).", "of_which_eV": {"zero-point": -0.15, "spin–orbit": 0.0}, "dissociation_energy_of_NbPhCl4⁺_into_these_in_ωB97M-V_eV": 1.4}, {"dissociative attachment": "e⁻ + NbPhCl4 → NbCl4⁻ + Ph", "eV": {"ωB97M-V": -0.7, "PBE0-D3(BJ)": -0.48, "r²SCAN-D4": -0.33, "B2GP-PLYP-D3(BJ)": -0.13}, "agreement": "They agree on its sign, and span 0.57 eV (81% of ωB97M-V's).", "of_which_eV": {"zero-point": -0.12, "spin–orbit": 0.0}, "dissociation_energy_of_NbPhCl4⁻_into_these_in_ωB97M-V_eV": 2.36}, {"dissociative attachment": "e⁻ + NbPhCl4 → NbCl4 + Ph⁻", "eV": {"ωB97M-V": 0.87, "PBE0-D3(BJ)": 1.16, "r²SCAN-D4": 1.24, "B2GP-PLYP-D3(BJ)": 1.31}, "agreement": "They agree on its sign, and span 0.44 eV (51% of ωB97M-V's).", "of_which_eV": {"zero-point": -0.16, "spin–orbit": 0.0}, "dissociation_energy_of_NbPhCl4⁻_into_these_in_ωB97M-V_eV": 3.93}, {"ion pair": "e⁻ + NbPhCl4 → NbCl4⁻ + Ph⁺ + e⁻", "eV": {"ωB97M-V": 7.38, "PBE0-D3(BJ)": 7.77, "r²SCAN-D4": 7.9, "B2GP-PLYP-D3(BJ)": 8.03}, "agreement": "They agree on its sign, and span 0.65 eV (9% of ωB97M-V's).", "of_which_eV": {"zero-point": -0.18, "spin–orbit": 0.0}}]}, {"parts": [{"species": "NbPhCl3", "name": "trichloro(phenyl)niobium", "spins": {"NbPhCl3": "doublet", "NbPhCl3⁺": "singlet", "NbPhCl3⁻": "triplet"}, "in_ωB97M-V_eV": {"adiabatic ionisation energy": 7.2, "adiabatic electron affinity": 2.37}}, {"species": "Cl", "name": "chlorine atom", "spins": {"Cl": "doublet", "Cl⁺": "triplet", "Cl⁻": "singlet"}, "in_ωB97M-V_eV": {"adiabatic ionisation energy": 12.99, "adiabatic electron affinity": 3.59}}], "thresholds": [{"bond dissociation energy at 0 K": "NbPhCl4 → NbPhCl3 + Cl", "eV": {"ωB97M-V": 2.99, "PBE0-D3(BJ)": 3.12, "r²SCAN-D4": 3.34, "B2GP-PLYP-D3(BJ)": 3.23}, "agreement": "They agree on its sign, and span 0.35 eV (12% of ωB97M-V's).", "of_which_eV": {"zero-point": -0.05, "spin–orbit": -0.04}}, {"dissociative ionisation": "e⁻ + NbPhCl4 → NbPhCl3⁺ + Cl + 2 e⁻", "eV": {"ωB97M-V": 10.19, "PBE0-D3(BJ)": 10.14, "r²SCAN-D4": 10.18, "B2GP-PLYP-D3(BJ)": 10.12}, "agreement": "They agree on its sign, and span 0.07 eV (1% of ωB97M-V's).", "of_which_eV": {"zero-point": -0.03, "spin–orbit": -0.04}, "dissociation_energy_of_NbPhCl4⁺_into_these_in_ωB97M-V_eV": 1.52}, {"dissociative ionisation": "e⁻ + NbPhCl4 → NbPhCl3 + Cl⁺ + 2 e⁻", "eV": {"ωB97M-V": 15.98, "PBE0-D3(BJ)": 16.09, "r²SCAN-D4": 16.37, "B2GP-PLYP-D3(BJ)": 16.12}, "agreement": "They agree on its sign, and span 0.39 eV (2% of ωB97M-V's).", "of_which_eV": {"zero-point": -0.05, "spin–orbit": -0.01}, "dissociation_energy_of_NbPhCl4⁺_into_these_in_ωB97M-V_eV": 7.3}, {"dissociative attachment": "e⁻ + NbPhCl4 → NbPhCl3⁻ + Cl", "eV": {"ωB97M-V": 0.63, "PBE0-D3(BJ)": 0.87, "r²SCAN-D4": 1.14, "B2GP-PLYP-D3(BJ)": 1.09}, "agreement": "They agree on its sign, and span 0.51 eV (81% of ωB97M-V's).", "of_which_eV": {"zero-point": -0.1, "spin–orbit": -0.04}, "dissociation_energy_of_NbPhCl4⁻_into_these_in_ωB97M-V_eV": 3.68}, {"dissociative attachment": "e⁻ + NbPhCl4 → NbPhCl3 + Cl⁻", "eV": {"ωB97M-V": -0.59, "PBE0-D3(BJ)": -0.4, "r²SCAN-D4": -0.23, "B2GP-PLYP-D3(BJ)": -0.28}, "agreement": "They agree on its sign, and span 0.36 eV (61% of ωB97M-V's).", "of_which_eV": {"zero-point": -0.05, "spin–orbit": 0.0}, "dissociation_energy_of_NbPhCl4⁻_into_these_in_ωB97M-V_eV": 2.46}, {"ion pair": "e⁻ + NbPhCl4 → NbPhCl3⁺ + Cl⁻ + e⁻", "eV": {"ωB97M-V": 6.61, "PBE0-D3(BJ)": 6.62, "r²SCAN-D4": 6.61, "B2GP-PLYP-D3(BJ)": 6.61}, "agreement": "They agree on its sign, and span 0.01 eV (0% of ωB97M-V's).", "of_which_eV": {"zero-point": -0.03, "spin–orbit": 0.0}}]}], "notes": ["In ωB97M-V the lowest dissociative ionisation here is e⁻ + NbPhCl4 → NbCl4⁺ + Ph + 2 e⁻, at 9.92 eV. It's the lowest in the other methods too.", "In ωB97M-V the lowest dissociative attachment here is e⁻ + NbPhCl4 → NbCl4⁻ + Ph, at -0.70 eV. Another is lower in B2GP-PLYP-D3(BJ)."]}, "structures": [{"species": "NbPhCl4", "spin": "singlet", "in_ωB97X-D3(BJ)": {"parts": [{"part": "Nb", "count": 1, "Hirshfeld_charge_e": 0.74}, {"part": "Ph", "count": 1, "distances_Å": {"Nb–C": 2.108}, "Hirshfeld_charge_e": -0.06}, {"part": "Cl", "count": 2, "distances_Å": {"Nb–Cl": 2.305}, "Hirshfeld_charge_e": -0.19}, {"part": "Cl", "count": 2, "distances_Å": {"Nb–Cl": 2.264}, "Hirshfeld_charge_e": -0.15}], "angles_degrees": {"C–Nb–Cl": [85, 119], "Cl–Nb–Cl": [92, 93, 123, 169]}, "zero_point_energy_eV": 2.629, "atoms_Å": "Nb 0.000 0.000 0.000; C -0.793 0.757 -2.854; C -0.615 1.277 -4.138; C 0.628 1.788 -4.518; C 1.694 1.789 -3.615; C 1.516 1.292 -2.323; C 0.272 0.769 -1.943; H -1.764 0.335 -2.575; H -1.447 1.273 -4.846; H 0.768 2.188 -5.527; H 2.667 2.190 -3.913; H 2.349 1.322 -1.614; Cl -0.035 -2.052 -1.049; Cl 1.826 -0.546 1.222; Cl -2.108 -0.251 0.784; Cl 0.099 2.207 0.659"}}, {"species": "NbPhCl4⁺", "spin": "doublet", "⟨S²⟩_in_ωB97M-V": 0.77, "starts_relaxed": {"by the learned potential": 23, "by DFT": 2}, "in_ωB97X-D3(BJ)": {"parts": [{"part": "Nb", "count": 1, "Hirshfeld_charge_e": 0.76, "Hirshfeld_spin": 0.04}, {"part": "Ph", "count": 1, "distances_Å": {"Nb–C": 2.17}, "Hirshfeld_charge_e": 0.47, "Hirshfeld_spin": 0.77}, {"part": "Cl", "count": 2, "distances_Å": {"Nb–Cl": 2.216}, "Hirshfeld_charge_e": -0.04, "Hirshfeld_spin": 0.0}, {"part": "Cl", "count": 1, "distances_Å": {"Nb–Cl": 2.255}, "Hirshfeld_charge_e": -0.09, "Hirshfeld_spin": 0.01}, {"part": "Cl", "count": 1, "distances_Å": {"Nb–Cl": 2.33}, "Hirshfeld_charge_e": -0.05, "Hirshfeld_spin": 0.18}], "angles_degrees": {"C–Nb–Cl": [66, 82, 121], "Cl–Nb–Cl": [97, 100, 116, 148]}, "zero_point_energy_eV": 2.604, "atoms_Å": "Nb 0.000 0.000 0.000; C 0.521 -0.201 -3.081; C 1.014 -0.864 -4.184; C 2.171 -1.669 -4.058; C 2.839 -1.808 -2.818; C 2.357 -1.151 -1.706; C 1.124 -0.433 -1.805; H -0.354 0.450 -3.170; H 0.529 -0.756 -5.157; H 2.579 -2.165 -4.944; H 3.741 -2.421 -2.750; H 2.880 -1.225 -0.747; Cl -1.894 1.148 -0.068; Cl -0.792 -2.080 -0.368; Cl 1.391 1.741 -0.679; Cl 0.900 -0.280 2.006"}}, {"species": "NbPhCl4⁻", "spin": "doublet", "⟨S²⟩_in_ωB97M-V": 0.75, "starts_relaxed": {"by the learned potential": 23, "by DFT": 2}, "in_ωB97X-D3(BJ)": {"parts": [{"part": "Nb", "count": 1, "Hirshfeld_charge_e": 0.6, "Hirshfeld_spin": 0.8}, {"part": "Ph", "count": 1, "distances_Å": {"Nb–C": 2.139}, "Hirshfeld_charge_e": -0.36, "Hirshfeld_spin": 0.06}, {"part": "Cl", "count": 2, "distances_Å": {"Nb–Cl": 2.409}, "Hirshfeld_charge_e": -0.35, "Hirshfeld_spin": 0.06}, {"part": "Cl", "count": 2, "distances_Å": {"Nb–Cl": 2.329}, "Hirshfeld_charge_e": -0.27, "Hirshfeld_spin": 0.01}], "angles_degrees": {"C–Nb–Cl": [90, 113], "Cl–Nb–Cl": [90, 135, 179]}, "zero_point_energy_eV": 2.593, "atoms_Å": "Nb 0.000 0.000 0.000; C 2.340 -0.564 1.969; C 3.391 -0.269 2.842; C 3.785 1.057 3.043; C 3.107 2.084 2.380; C 2.032 1.785 1.538; C 1.631 0.456 1.306; H 2.070 -1.610 1.794; H 3.917 -1.081 3.355; H 4.618 1.290 3.716; H 3.406 3.127 2.534; H 1.486 2.604 1.059; Cl -1.313 1.717 1.064; Cl 0.043 1.250 -1.964; Cl 1.327 -1.718 -1.045; Cl -1.416 -1.630 0.871"}}], "notes_on_the_results": {"doubts": ["ωB97M-V lies 0.39 eV outside the other functionals' range for e⁻ + NbPhCl4 → NbCl4⁻ + Ph⁺ + e⁻, so the main value is unsure. In smaller compounds of transition metals where it did so, CCSD(T) usually lay towards the others."]}, "run_times": ["ωB97X-D3(BJ) relaxations of a neutral species, with its vibrations, and its single points in four functionals and with spin–orbit coupling, and its ions at that structure, its Hartree–Fock orbitals and its dipole in small fields, in PySCF, 2 runs (15 to 16 atoms): 1,441 to 1,809 s each on 16 vCPUs (AMD EPYC).", "search over the ions' shapes, conformers and spins, with the learned potential OrbMol-v2, 4 runs (5 to 16 atoms): 20 to 64 s each on 4 vCPUs (AMD EPYC).", "ωB97X-D3(BJ) relaxations of a cation, with its vibrations, and its single points in four functionals and with spin–orbit coupling, in PySCF, 2 runs (15 to 16 atoms): 808 to 1,762 s each on 16 vCPUs (AMD EPYC, Intel Xeon).", "ωB97X-D3(BJ) relaxations of an anion, with its vibrations, and its single points in four functionals and with spin–orbit coupling, in PySCF, 2 runs (15 to 16 atoms): 1,653 to 2,430 s each on 16 vCPUs (AMD EPYC).", "ωB97X-D3(BJ) relaxations of a neutral species, with its vibrations, and its single points in four functionals and with spin–orbit coupling, and its ions at that structure, its Hartree–Fock orbitals and its dipole in small fields, in PySCF (5 atoms): 630 s on 8 vCPUs (AMD EPYC).", "ωB97X-D3(BJ) relaxations of a cation, with its vibrations, and its single points in four functionals and with spin–orbit coupling, in PySCF (5 atoms): 437 s on 8 vCPUs (AMD EPYC).", "ωB97X-D3(BJ) relaxations of an anion, with its vibrations, and its single points in four functionals and with spin–orbit coupling, in PySCF (5 atoms): 1,121 s on 8 vCPUs (AMD EPYC).", "ωB97X-D3(BJ) relaxations of a neutral species, with its vibrations, and its single points in four functionals and with spin–orbit coupling, and its ions at that structure, its Hartree–Fock orbitals and its dipole in small fields, in PySCF, 2 runs (1 to 11 atoms): 20 to 1,164 s each on 4 vCPUs (AMD EPYC).", "ωB97X-D3(BJ) relaxations of a cation, with its vibrations, and its single points in four functionals and with spin–orbit coupling, in PySCF, 2 runs (1 to 11 atoms): 14 to 620 s each on 4 vCPUs (AMD EPYC).", "ωB97X-D3(BJ) relaxations of an anion, with its vibrations, and its single points in four functionals and with spin–orbit coupling, in PySCF, 2 runs (1 to 11 atoms): 13 to 691 s each on 4 vCPUs (AMD EPYC, Intel Xeon).", "search over shapes, conformers and spins, with the learned potential OrbMol-v2 (15 atoms): 25 s on 4 vCPUs (AMD EPYC)."]}